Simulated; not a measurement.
{"formula": "RbLiMo3O10", "space_group": "Pnma", "property": "relaxed structure and formation energy", "method": {"name": "r²SCAN", "program": "dft", "known_error": "On oxides and halides in our tests, it missed measured formation enthalpies by 0.07 eV per atom and volumes by 1% on average. Its competing phases and elements may have used any of our builds. Put on one zero, their energies agreed within 0.13 meV per atom in nine of ten, but about one magnetic run in fifty ended in another state."}, "notes": ["A learned potential took the relaxation's first steps, and DFT finished it. No distortion of lower symmetry was looked for, except any that an order of spins or orbitals brings, so the crystal may be unstable against one.", "The hull is built from a list of measured and predicted phases of these elements, in the same method. Most of those were relaxed by a learned potential and then loosely by DFT, which in a few left the potential's cell as it was.", "In our tests the cohesive energies of 22 transition metals missed by 0.4 eV per atom on average, and a compound carries its elements' errors in proportion.", "A label such as Mo1 counts that element's sites, in the structure's order.", "The formation energy is relative to bcc Rb, bcc Li, bcc Mo and O₂ molecules.", "Our list of phases has no other structure of this formula, so none was compared.", "In a wide-gap oxide of Ti, V, Nb, Ta, Mo or W, the gap in r²SCAN is typically 0 to 15% below the measured edge of absorption, by our tests."], "values": {"formation_energy_eV_per_atom": -2.199, "energy_above_hull_meV_per_atom": 0, "cohesive_energy_eV_per_atom": 5.37, "band_gap_eV": 3.09, "gap_is_direct": false, "least_direct_gap_eV": 3.27, "density_g_per_cm3": 4.02, "volume_Å3_per_atom": 14.89, "magnetic_order": "none", "dimensions_of_bonding": 3, "is_polar": false, "nearest_neighbours_Å": {"Mo–O": 1.7, "Li–O": 1.9, "Rb–O": 2.95}, "neighbours": {"Rb": "9 O at 2.95 to 3.22 Å [3 more O at 3.78 to 3.79 Å]", "Li": "4 O (1 at 1.90, 1 at 1.92 and 2 at 2.01 Å) [LiO₄, with angles of 99, 101, 102 and 148°]", "Mo1": "6 O (4 at 1.71 to 1.92 and 2 at 2.22 to 2.30 Å) [MoO₆ octahedron, uneven bonds, angles 73 to 106°]", "Mo2": "6 O at 1.70 to 2.31 Å [MoO₆ octahedron, uneven bonds, angles 73 to 105°]", "O1 and O4": "3 Mo (2 at 1.94 to 1.95 and 1 at 2.22 to 2.30 Å, the nearest two 150 to 152° apart)", "O2": "1 Mo at 1.71 Å and 1 Li at 1.90 Å", "O3": "1 Mo at 1.74 Å, 1 Li at 1.92 Å and 1 Rb at 3.08 Å", "O5": "1 Mo at 1.70 Å and 1 Rb at 2.95 Å", "O6": "3 Mo (1 at 1.92, 1 at 2.19 and 1 at 2.31 Å) and 1 Rb at 3.22 Å", "O7": "1 Mo at 1.73 Å, 1 Li at 2.01 Å and 2 Rb at 3.10 and 3.21 Å"}, "shortest_distances_of_other_pairs_Å": {"Mo–Mo": 3.26, "Li–Mo": 3.33, "Rb–Li": 3.43}, "lowest_mixture_of_other_formulas": [{"formula": "Rb2Mo3O10", "space_group": "C2/c", "share_of_atoms": 0.5, "formation_energy_eV_per_atom": -2.211, "structure_is_from": "the Materials Project"}, {"formula": "MoO3", "space_group": "P2_1/c", "share_of_atoms": 0.267, "formation_energy_eV_per_atom": -2.069, "structure_is_from": "the Materials Project"}, {"formula": "Li2MoO4", "space_group": "R-3", "share_of_atoms": 0.233, "formation_energy_eV_per_atom": -2.323, "structure_is_from": "the Materials Project"}], "energy_above_that_mixture_meV_per_atom": 0}, "measured": ["Measured at an unlisted temperature: a = 8.532 Å, b = 7.552 Å and c = 13.582 Å (Han et al., New Journal of Chemistry, 2018; COD 7057441). The relaxed volume is 2.1% larger. In the measured cell, the relaxed fractional coordinates put every atom within 0.15 Å of its measured place. One Rb atom's nearest Li in the measured crystal lies at 3.53 Å, and in the relaxed one those two lie 3.43 Å apart. Either the calculation or the measurement may be at fault, since published coordinates are often much less sure than the cell.", "Measured: volume 14.59 Å³/atom (296 K, diffraction)."], "structure": {"cell": {"a": 8.643, "b": 7.542, "c": 13.705}, "sites": [["Rb", "4c", 0.0966, 0.25, 0.0979], ["Li", "4c", 0.0605, 0.25, 0.8489], ["Mo", "4c", 0.1745, 0.25, 0.5993], ["Mo", "8d", 0.1318, 0.0016, 0.3977], ["O", "4c", 0.1299, 0.25, 0.4339], ["O", "4c", 0.1558, 0.25, 0.7236], ["O", "4c", 0.372, 0.25, 0.5766], ["O", "4c", 0.418, 0.25, 0.9111], ["O", "8d", 0.1008, 0.0323, 0.2765], ["O", "8d", 0.1142, 0.0132, 0.5657], ["O", "8d", 0.1723, 0.0428, 0.9087]], "relaxed_in": "r²SCAN", "before_relaxation": {"source": "a measured one from the Crystallography Open Database", "space_group": "Pnma", "cell": {"a": 8.532, "b": 7.552, "c": 13.582}, "sites": [["Rb", "4c", 0.1053, 0.25, 0.0976], ["Li", "4c", 0.0514, 0.25, 0.8401], ["Mo", "4c", 0.1774, 0.25, 0.5953], ["Mo", "8d", 0.1306, 0.0011, 0.3972], ["O", "4c", 0.1299, 0.25, 0.4325], ["O", "4c", 0.1627, 0.25, 0.72], ["O", "4c", 0.3759, 0.25, 0.5718], ["O", "4c", 0.4193, 0.25, 0.9114], ["O", "8d", 0.0932, 0.0299, 0.276], ["O", "8d", 0.1178, 0.0119, 0.5633], ["O", "8d", 0.1725, 0.0401, 0.904]]}}, "notes_on_the_results": {"notes": ["Through its 4 O, Li shares corners with 4 Mo. Through its 6 O, Mo1 shares edges with 4 Mo, and corners with 2 Li. Through its 6 O, Mo2 shares edges with 3 Mo, and corners with 1 Li and 2 Mo (Mo–O–Mo 150 to 152°). That count leaves out Rb.", "The MoO₃ in the mixture lies 28 meV per atom below a measured form, which is in space group Pnma (COD 9014987).", "The relaxed crystal is itself among the listed phases, and the Materials Project or the COD lists a sample in its space group.", "No moments survive from a start with parallel spins.", "The band gap is indirect, from Γ to the zone-boundary point k = (0, 0.5, 0.5). The least direct gap lies at a point near k = (0, 0.43, 0). Here k is in the reciprocal axes of the conventional cell."]}, "run_times": {"relaxation_and_ground_state": ["The learned potential PET-MAD, first guess at the structure, which DFT may not use (60 atoms): 19 s on 4 vCPUs (AMD EPYC).", "r²SCAN single point, 2 runs (60 atoms): 23 s (48 k-points) and 29 s (18 k-points, spin-polarised) on 16 vCPUs (AMD EPYC).", "r²SCAN relaxation (60 atoms, 18 k-points, 7 steps): 26 s on 16 vCPUs (AMD EPYC).", "r²SCAN single point with band energies, 3 runs (60 atoms, 12 k-points): from 17 s (bands at 16 k-points) to 37 s (bands at 50 k-points) on 16 vCPUs (AMD EPYC), summing to 87 s.", "Together these used 45 vCPU-minutes."]}}